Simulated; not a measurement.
{"formula": "BaS", "space_group": "Fm-3m", "property": "a U for most anions' p and metals' d shells, and the gap", "method": {"name": "ACBN0, starting from the crystal as relaxed in r²SCAN+rVV10", "program": "Octopus 16.4; Quantum ESPRESSO 7.5", "run_in": "PBEsol+U by ACBN0", "as_run": ["Octopus calculated a U, less its J, for each shell below, from its own orbitals and occupations by ACBN0, self-consistently in PBEsol, without spin or spin–orbit coupling and with no atom moved."], "by_quantity": ["band gap: PBEsol with ACBN0's U's"], "in_general": "ACBN0 gives most anions' p shells and most metals' filled or filling d shells a U, from their Hartree–Fock energy, self-consistently in PBEsol without spin–orbit coupling. Its orbitals aren't orthogonalised, which can change gaps by 1 eV. A magnet starts from its ground state's order, and its orbitals' states aren't searched. On 67 crystals, four magnetic, our tests missed measured gaps by 0.5 eV on average, and by up to 2.4. Octopus calculates the U's and the bands, and Quantum ESPRESSO checks the gap with the same U's. Our own scripts read the gaps from them."}, "notes": ["Octopus calculated a U, less its J, for each shell below, from its own orbitals and occupations by ACBN0, self-consistently in PBEsol, without spin or spin–orbit coupling and with no atom moved.", "Hubbard U: S 3p 4.67 eV. No other shell gets one. A state counts towards a U by its share on that shell, so the U is smaller, often by half, where the shell's band mixes with another.", "The band edges were sought on the k-mesh, and at the ground state's own edges and nearest valleys."], "values": {"band_gap_by_ACBN0_in_eV": 3.48, "mean_U_of_the_most_electronegative_anion's_p_shell_by_ACBN0_in_eV": 4.7}, "structure": {"cell": {"a": 6.392}, "sites": [["Ba", "4a", 0, 0, 0], ["S", "4b", 0.5, 0.5, 0.5]], "relaxed_in": "r²SCAN+rVV10", "starting_structure": "a measured one from the Crystallography Open Database"}, "notes_on_the_results": {"notes": ["Band gap: those U's give 3.48 eV (Quantum ESPRESSO, which checks it, gives 3.48 eV). It is indirect, and the least direct one is 3.68 eV. In plain PBEsol, on the same structure, the gap is 2.02 eV."]}, "run_times": {"this_calculation": ["Octopus, PBEsol ACBN0 self-consistent DFT+U ground state with a second run without U (2 atoms, 4×4×4 k-mesh, 28×28×28 real-space grid): 77 s on 16 vCPUs (Intel Xeon)."]}}